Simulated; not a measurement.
{"material": "amorphous Ge₃₀Sb₁₅Se₃₇Te₁₈", "nominal_atomic_percent": {"Ge": 30.0, "Sb": 15.0, "Se": 37.0, "Te": 18.0}, "how_its_cells_were_made": "A learned potential (a NEP) cooled 6 melts of about 100 atoms (starting temperature 1200 K) at 0.7 K/ps, under 0.3 GPa, and another, PET-MAD, annealed them. VASP, in r²SCAN+rVV10 without spin, then relaxed each glass's atoms and volume at 0 K. The melts were cooled under a load, which was chosen to bring six trial glasses near their measured densities. So fast a quench leaves more disorder than a real glass has, and the composition may really crystallise or unmix.", "cell": "Number 4 of 6. One cell's values scatter about the glass's.", "atoms_in_the_cell": {"Ge": 31, "Sb": 16, "Se": 38, "Te": 18}, "structure": {"method": "A learned potential's quench, last relaxed in r²SCAN+rVV10 by our DFT code.", "cubic_cell_side_angstrom": 14.557, "positions_angstrom": {"Ge": [[10.96, 13.01, 2.12], [0.86, 13.1, 12.08], [3.09, 12.52, 11.01], [7.37, 0.28, 7.6], [6.26, 10.66, 6.89], [2.62, 3.81, 7.63], [11.48, 3.82, 4.86], [0.2, 1.59, 7.1], [0.76, 8.48, 2.77], [12.42, 14.42, 14.02], [11.87, 4.32, 12.47], [8.23, 5.5, 4.27], [11.56, 5.56, 1.71], [13.46, 0.0, 4.19], [11.9, 1.6, 10.56], [7.86, 12.39, 7.74], [10.86, 1.7, 0.48], [4.1, 10.14, 8.21], [2.79, 10.05, 13.58], [6.35, 2.94, 5.68], [7.47, 3.53, 9.5], [6.92, 8.26, 13.83], [10.14, 9.82, 7.16], [4.98, 5.9, 11.24], [2.74, 2.0, 4.35], [6.62, 8.5, 3.27], [9.57, 3.55, 8.13], [3.22, 9.26, 4.73], [4.58, 1.18, 2.85], [12.24, 10.18, 3.96], [4.71, 6.44, 1.39]], "Sb": [[0.03, 10.4, 6.95], [11.88, 7.24, 9.62], [2.11, 3.68, 12.95], [0.89, 5.12, 3.82], [3.47, 14.1, 14.21], [8.33, 8.98, 10.73], [9.23, 13.95, 11.19], [5.54, 8.53, 11.58], [3.32, 1.3, 8.84], [6.93, 13.22, 1.35], [7.06, 4.34, 12.21], [3.22, 6.06, 9.12], [10.4, 6.51, 13.36], [1.01, 6.99, 10.79], [13.86, 11.26, 10.8], [6.83, 2.58, 0.16]], "Se": [[0.99, 7.93, 5.06], [13.11, 12.81, 1.16], [14.32, 7.42, 8.56], [11.05, 0.27, 3.61], [3.64, 4.0, 5.33], [5.36, 0.68, 6.45], [0.29, 3.96, 6.86], [11.24, 9.79, 9.3], [10.62, 0.01, 9.16], [7.02, 1.16, 9.79], [7.83, 11.94, 10.08], [6.1, 4.34, 7.71], [5.46, 8.98, 1.1], [2.56, 11.16, 6.42], [1.99, 0.41, 5.97], [11.68, 8.65, 5.7], [12.71, 0.76, 6.41], [5.23, 6.69, 3.84], [6.3, 0.18, 13.77], [0.72, 1.01, 9.35], [3.32, 6.03, 12.99], [1.39, 12.1, 14.22], [9.15, 6.35, 11.04], [12.85, 5.74, 3.91], [4.4, 2.85, 1.11], [3.81, 13.54, 2.17], [9.38, 13.55, 0.42], [10.19, 11.0, 3.08], [9.86, 4.06, 2.86], [13.83, 11.77, 4.76], [4.17, 13.2, 9.12], [9.98, 12.12, 6.67], [11.74, 3.57, 9.06], [14.14, 12.44, 8.53], [1.28, 6.48, 1.55], [8.85, 7.78, 3.35], [2.27, 10.23, 2.51], [13.09, 8.97, 2.1]], "Te": [[2.12, 10.05, 10.81], [8.9, 9.86, 13.45], [12.72, 7.87, 12.26], [0.82, 2.46, 2.65], [6.15, 10.89, 4.23], [12.96, 3.65, 0.35], [0.12, 0.82, 13.08], [7.8, 8.56, 7.35], [7.14, 0.76, 3.19], [11.52, 12.52, 12.35], [4.82, 11.83, 12.96], [10.06, 5.61, 6.51], [4.07, 2.17, 11.56], [9.04, 1.77, 6.25], [0.53, 4.21, 10.69], [4.32, 7.65, 7.12], [7.4, 5.88, 0.31], [9.88, 2.37, 12.51]]}}, "density": {"method": "The volume that VASP's r²SCAN+rVV10 gave after the learned potential's quench.", "known_error": "It was about 4% under the measured density in 32 chalcogenide glasses and films.", "g_per_cm3": 5.11}, "thermal_conductivity": {"method": "Calculated by the harmonic theory of Allen and Feldman, in r²SCAN+rVV10 without spin, by our plane-wave PAW DFT code. That relaxed the cell's atoms again at its volume, to 0.003 eV/Å, and found its force constants by perturbation theory, at 300 eV and Γ. They were interpolated to 4×4×4 wavevectors, with the long-ranged forces of the Born charges. A mode's diffusivity sums its couplings to the others by the heat flux, and we gave that sum's delta function a Gaussian's standard deviation of 0.35 meV, which is four spacings of the lower half of the modes. The modes have Bose–Einstein statistics, and the structure is frozen at every temperature. Anharmonicity, the long free paths of sound waves, any electrons' heat and a film's interfaces are left out.", "known_error": "It usually reads low, and it failed its check on changes. For about 35 chalcogenide glasses and films at room temperature, it gave a median of about 0.75 of the measured value, and 0.6 to 1.15 for eight in ten. Most bulk selenides read about 0.7, as did Ge₂Sb₂Te₅, the best-measured film, while one laboratory's films and two Te-rich glasses mostly read high. It followed the changes among bulk Ge–Ga–Se glasses, but among like tellurides it did worse than assuming none. Other temperatures are unchecked, and many such glasses soften or crystallise below 600 K.", "at_300_k_w_per_m_k": 0.161, "along_x_y_and_z_at_300_k_w_per_m_k": [0.169, 0.15, 0.165], "by_temperature_w_per_m_k": {"100 K": 0.148, "150 K": 0.156, "200 K": 0.159, "250 K": 0.16, "300 K": 0.161, "400 K": 0.162, "500 K": 0.163, "600 K": 0.163}}, "dielectric_response": {"method": "Perturbation theory in r²SCAN+rVV10 by our DFT code, on one shifted k-point, with the ions' part from the harmonic modes at Γ. One soft mode can dominate that part in a cell.", "known_error": "These weren't checked against measurements, and defect levels in a quenched cell's gap can inflate them. In 99 chalcogenide cells the electronic constant was a median 6% above that of a method in VASP, and the static one 9%. In this cell, the program warned that the k-points may be too few for this response.", "electronic_dielectric_constant": 14.6, "static_dielectric_constant": 27.4, "mean_born_charges_e": {"Ge": 2.09, "Sb": 2.75, "Se": -2.03, "Te": -1.74}}, "run_times": ["r²SCAN+rVV10 relaxation, perturbation theory with a field and Allen–Feldman sums in our DFT code (103 atoms): 1,221 s on 16 vCPUs (AMD EPYC)."]}